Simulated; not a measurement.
{"film": "amorphous In–Ga–Zn oxide (In:Ga:Zn = 2:1:3)", "defect": "two H in an oxygen vacancy", "method": "Plane-wave PAW DFT in VASP 6.6.1, with the potentials In_d, Ga_d_GW, Zn, O and H, at 450 eV, in a periodic amorphous cell of about 72 metal atoms, made self-consistent at the one k-point (¼, ¼, ¼). Each run begins with a rough one in PBEsol, which in a charged cell gives a BRMIX warning, as it starts from neutral atoms. Every run is a single point at a structure that r²SCAN relaxed in our DFT code, in a cell that a learned potential had quenched. A defect's structure is a minimum from a search about one site. It needn't be the lowest there, nor its charge the stable one. The cell has one defect for about 100 O, and a uniform background cancels any charge. Its O are matched to the perfect film's by the least movement, which also names any vacant site, and a distance from the defect is from the nearest of that site and its H. r²SCAN and LAK are meta-GGAs, and HSE06 is a screened hybrid. A quadrupole coupling, as NMR sees it, is C_Q = eQV_zz/h, where V_zz is the largest principal value in size of the electric field gradient at the nucleus, with the atoms at rest and no spin. η is that tensor's asymmetry, from 0 to 1, and near 1 the sign of C_Q means little. Q is 2.85783 for ²H, −25.58 for ¹⁷O, 772 for ¹¹⁵In, 107 for ⁷¹Ga and 122 for ⁶⁷Zn, in mb (Pyykkö, Mol. Phys. 116, 1328, 2018), the last good to 8%. The cores are frozen, so their polarisation is left out. The atoms described are any H, any hydroxyl's O, the nearest metal to any H on metal and, where electrons are trapped, the nearby metal or pair of metals whose spheres gain most s electrons in r²SCAN. Beside an H, those must also match the metals that hold the electrons in our DFT code. If that leaves no O or no metal, the most changed one is added, which is that within 4 Å whose 1s level the defect moves most, up or down. In, Ga and Zn count as bonded to O within 2.65, 2.35 and 2.5 Å, and to H within 2.45, 2.2 and 2.25, and H to O within 1.3.", "film's_making": "The film is modelled by 7 cubic, periodic and stoichiometric cells of 162 atoms, with no surface and no hydrogen of their own. A learned potential cooled each from a melt, at 10 K/ps from 1,900 to 700 K, at no pressure. 3 more of this film's cells were dropped for beginning to crystallise. r²SCAN relaxed the cells to zero pressure, though a cube keeps a shear stress of about 1 GPa, and aged them: it put a vacancy (neutral, and +2) or a proton at each O, or a hydride beside each metal atom, relaxed, undid that and relaxed again, and kept any form that was over 0.04 eV lower with no O–O or metal–metal bond. A wider search can still find lower ones. A sputtered or ALD film isn't made so, and its structure may differ.", "known_errors": "Against PySCF's r²SCAN with all electrons in 11 small molecules, the gradients at In, Ga and Zn were on average 10 to 12% too small with the usual potentials, and 2 to 4% with semicore ones, which free the next s and p shells. With either they were about 4% too small at O, and 3% too large at H. In four cells of amorphous InGaZnO₄, semicore potentials raised In's by 10%, Ga's by 9% and Zn's by 4%. No value here is corrected for that. In five defects' cells with the usual potentials, a cutoff of 600 eV or four k-points moved an element's in r²SCAN by under 1% on average. No larger cell was tried, and no second code has repeated a film.", "lab_check": "Against seven measured couplings of Zn, Ga and O in crystalline oxides and hydroxides, r²SCAN's median miss was 20%, which misses our bar of 15%, LAK's 20% and HSE06's 18%. r²SCAN's were 20 to 26% too small at three Ga, 43% at the one Zn, and up to 17% too large at three O. With semicore potentials, which we tried afterwards, its median miss was 18%. We found none at In or H, or in a film.", "series": "Quadrupole couplings: pairs of H in oxygen vacancies in amorphous In–Ga–Zn oxide (In:Ga:Zn = 2:1:3)", "cell": {"name": "cell 2, site 155", "atoms_with_no_defect": "In24 Ga12 Zn36 O90", "side_Å": 12.63, "film's_density_g/cm³": 6.06}, "charge": "0", "hydrogen_is": "two H on metals", "metals_about_the_vacant_site_in_the_perfect_film": "InGaZn2", "atoms_within_4_Å_of_the_defect_or_described_below,_by_their_numbers_in_this_cell,_xyz_in_Å": "the vacant site: 0.85 -0.67 -0.26; H 161: 0.00 0.00 0.00; H 162: 1.62 -1.27 -0.75; Ga 30: 1.71 -0.13 -1.89; Zn 60: 0.61 0.60 1.37; Zn 64: -1.09 -1.03 -0.88; In 14: 2.02 -2.40 0.90; O 78: -1.41 1.03 1.86; O 83: 3.58 -0.12 -1.93; Zn 70: -0.42 2.15 -1.40; O 146: -1.52 0.43 -2.08; O 103: 2.06 -3.90 -0.51; O 128: -0.54 -2.61 -1.76; O 151: 1.55 -0.94 2.43; O 82: 1.52 1.70 -1.64; O 84: -2.46 -1.55 0.39; O 136: 1.06 -0.55 -3.56; O 113: -0.03 -3.03 1.29; O 99: 4.15 -2.15 0.75; Ga 33: -2.87 -0.07 1.43; O 133: 1.97 1.90 1.80; In 13: 0.00 -4.26 -0.63; O 158: 4.05 -3.20 -2.36; O 91: -2.12 2.77 -0.66; In 4: 3.99 -1.40 -3.53; O 153: 0.19 3.66 0.05; Ga 32: 2.80 -4.60 -2.12; In 1: 3.91 1.81 -1.14; Zn 37: 0.21 -2.37 3.15; In 23: -1.73 3.23 1.30; In 3: -0.26 -2.95 -3.76; Zn 62: 5.14 -3.06 -0.79", "nuclei": [{"nucleus": "²H of atom 161", "is": "an H on metal", "neighbours_(and_how_many_O_each_metal_has)": "Zn at 1.62 Å (3 O), Zn at 1.74 Å (3 O); nearest O at 2.55 and 2.61 Å; H at 2.19 Å", "C_Q_MHz": {"r²SCAN": 0.081, "LAK": 0.082, "HSE06": 0.084}, "η": {"r²SCAN": 0.1, "LAK": 0.11, "HSE06": 0.1}}, {"nucleus": "²H of atom 162", "is": "an H on metal", "neighbours_(and_how_many_O_each_metal_has)": "Ga at 1.61 Å (3 O), In at 2.04 Å (5 O); nearest O at 2.56 and 2.68 Å; H at 2.19 Å", "C_Q_MHz": {"r²SCAN": 0.089, "LAK": 0.092, "HSE06": 0.091}, "η": {"r²SCAN": 0.03, "LAK": 0.03, "HSE06": 0.03}}, {"nucleus": "¹⁷O of atom 78", "is": "the most changed O within 4 Å", "neighbours_(and_how_many_O_each_metal_has)": "Ga at 1.88 Å (4 O), Zn at 1.98 Å (4 O), Zn at 2.12 Å (3 O), In at 2.29 Å (6 O)", "from_the_defect_Å": 2.55, "in_the_perfect_film": "Ga at 1.90 Å (4 O), Zn at 2.04 Å (5 O), Zn at 2.06 Å (4 O), In at 2.38 Å (6 O)", "moved_from_there_Å": 0.24, "in_the_perfect_film_in_r²SCAN": {"C_Q_MHz": -2.92, "η": 0.6}, "C_Q_MHz": {"r²SCAN": 3.48, "LAK": 3.36, "HSE06": 3.57}, "η": {"r²SCAN": 0.85, "LAK": 0.86, "HSE06": 0.85}}, {"nucleus": "⁶⁷Zn of atom 60", "is": "the nearest metal to an H on metal", "neighbours": "O at 1.93, 2.09 and 2.12 Å; H at 1.62 Å; nearest metal Zn at 2.94 Å", "from_the_defect_Å": 1.62, "in_the_perfect_film": "O at 1.93, 1.99, 2.06 and 2.10 Å; nearest metal Zn at 2.97 Å", "moved_from_there_Å": 0.15, "in_the_perfect_film_in_r²SCAN": {"C_Q_MHz": -18.7, "η": 0.94}, "C_Q_MHz": {"r²SCAN": -27.0, "LAK": -27.6, "HSE06": -28.2}, "η": {"r²SCAN": 0.27, "LAK": 0.26, "HSE06": 0.25}}, {"nucleus": "⁷¹Ga of atom 30", "is": "the nearest metal to an H on metal", "neighbours": "O at 1.84, 1.85 and 1.86 Å; H at 1.61 Å; nearest metal In at 3.03 Å", "from_the_defect_Å": 1.61, "in_the_perfect_film": "O at 1.84, 1.85, 1.85 and 1.86 Å; nearest metal Zn at 2.99 Å", "moved_from_there_Å": 0.22, "in_the_perfect_film_in_r²SCAN": {"C_Q_MHz": -8.1, "η": 0.37}, "C_Q_MHz": {"r²SCAN": 14.2, "LAK": 14.4, "HSE06": 14.6}, "η": {"r²SCAN": 0.75, "LAK": 0.73, "HSE06": 0.68}}], "other_atoms_within_4_Å": {"columns": "the atom (and its neighbours), its distance from the defect in Å, C_Q in MHz in the perfect film in r²SCAN, the same here in r²SCAN, LAK and HSE06, and η here in r²SCAN", "rows": ["Zn 64 (3 O and 1 H, was 4 O) 1.74 15.9 20.9 21.2 21.3 0.41", "In 14 (5 O and 1 H, was 6 O) 2.04 207 192 193 208 0.57", "O 83 (In2Ga) 2.55 4.49 4.92 4.59 5.15 0.80", "Zn 70 (5 O) 2.60 30.4 31.5 32.2 31.7 0.79", "O 146 (InZn3) 2.61 -1.19 1.58 1.50 1.63 0.37", "O 103 (In3Ga, was In2Ga) 2.68 4.53 3.20 2.96 3.32 0.96", "O 128 (In2Zn, was In2Zn2) 2.73 3.46 4.96 4.59 5.19 0.15", "O 151 (InGaZn2) 2.79 -4.12 -4.20 -3.96 -4.43 0.76", "O 82 (In2GaZn) 2.81 2.46 3.07 2.91 3.20 0.44", "O 84 (InGaZn2) 2.93 2.11 2.01 1.88 2.13 0.47", "O 136 (GaZn2) 2.95 -3.46 -3.56 -3.42 -3.67 0.81", "O 113 (In2Zn2) 2.96 5.68 5.58 5.19 5.83 0.14", "O 99 (In2GaZn) 3.07 -1.44 -1.47 -1.30 -1.63 0.69", "Ga 33 (4 O) 3.21 -8.1 9.9 9.8 10.2 0.81", "O 133 (Zn3) 3.28 -1.90 -2.00 -1.94 -2.05 0.67", "In 13 (6 O, was 5 O) 3.40 366 400 396 416 0.34", "O 158 (InGaZn2) 3.49 4.03 4.29 4.07 4.45 0.28", "O 91 (In2Zn) 3.55 -3.60 3.90 3.60 4.05 0.94", "In 4 (5 O) 3.65 152 153 152 166 0.91", "O 153 (InGaZn2) 3.66 -2.19 -2.12 -2.08 -2.22 0.96", "Ga 32 (5 O) 3.79 7.4 5.7 5.6 5.8 0.34", "In 1 (6 O) 3.85 -229 -261 -260 -276 0.70", "Zn 37 (4 O) 3.86 23.8 25.1 25.7 25.8 0.43", "In 23 (6 O) 3.89 -291 -268 -268 -283 0.86", "In 3 (5 O) 3.93 -327 -303 -302 -321 0.48", "Zn 62 (4 O) 3.94 29.9 28.7 29.3 29.2 0.78"]}, "run_times": ["r²SCAN ground state, with core levels and field gradients, in VASP, 2 runs (162 to 163 atoms): 522 to 1,687 s each on 16 vCPUs (Intel Xeon).", "LAK ground state, with core levels and field gradients, in VASP (163 atoms): 699 s on 16 vCPUs (AMD EPYC).", "HSE06 ground state, with core levels and field gradients, in VASP (163 atoms): 3,183 s on 16 vCPUs (AMD EPYC)."]}